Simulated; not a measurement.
{"formula": "CaY2Cu2", "space_group": "P4/mbm", "property": "orbital make-up of the electronic states", "method": {"name": "r²SCAN, with Löwdin's projections of the states", "program": "our DFT code", "known_error": "In our tests on 61 crystals, our DFT code and VASP agreed within 0.05 eV on a centre and 1 point on a share nine times in ten, but another choice of orbitals often changes a share by 10 to 60% of itself, and typically moves a centre by 0.1 eV, or by 0.3 for an early metal's d and 0.7 for a metal's p."}, "notes": ["Our DFT code projects the states on free atoms' orbitals, made orthogonal by Löwdin's method, and our own script averages over energy, so counts and shares are approximate.", "A shell's centre is the mean energy of the middle 80% of its filled states, over all its element's atoms, and its marks are the means around their 10% and 90% points. Its count includes its share of the bonds, so a formally empty shell has one too.", "Energies are from the Fermi level, and states are counted down to −12 eV, or −17 for Y 4d. A shell may have gaps between its marks, so its centre is a mean and needn't be a level. Weight in a distant band can pull a mark far out, and the centre too.", "Densities of states are of both spins, and are converged to about 5%, except beside narrow peaks and in dips. Those at the Fermi level are averaged over about 0.1 eV, so beside a steep edge they take in its tail.", "The rest of the states lies in shells that aren't named, such as most elements' outer s, or in no orbital, as between the atoms. Most metals' empty p shells aren't projected on, so their neighbours' counts and shares take in part of that weight.", "The empty d shell of Ca is projected on for the shares, and not for the counts.", "The d shells of Ca and Y are wide enough to take in part of the neighbours' states, so their weight in the filled states and at the Fermi level can be too high."], "structure": {"cell": {"a": 7.938, "c": 3.852}, "sites": [["Ca", "2a", 0, 0, 0], ["Y", "4h", 0.1576, 0.6576, 0.5], ["Cu", "4g", 0.3804, 0.8804, 0]], "relaxed_in": "r²SCAN", "starting_structure": "a calculated one from the Alexandria database"}, "values": {"filled_shells": {"Y 4d": {"electrons_per_atom": 2.3, "centre_eV": -1.61, "lower_mark_eV": -3.8, "upper_mark_eV": -0.2}, "Cu 3d": {"electrons_per_atom": 9.7, "centre_eV": -3.25, "lower_mark_eV": -3.6, "upper_mark_eV": -2.8}}, "states_at_the_fermi_level_per_eV_per_atom": 1.11, "mean_states_per_eV_per_atom_in_ranges_from_the_fermi_level": {"−1.5 to 0 eV": 0.58, "−0.3 to 0 eV": 0.85, "0 to 0.3 eV": 1.26, "0 to 1.5 eV": 1.15}, "shares_at_the_fermi_level_percent": {"Y 4d": 62, "Ca 3d": 11, "Cu 3d": 3, "the rest": 24}, "states_at_the_fermi_level_per_eV_per_atom_of_its_element": {"Ca 3d": 0.6, "Y 4d": 1.73, "Cu 3d": 0.074}}, "ground_state": {"method": "r²SCAN", "program": "our DFT code", "energy_above_hull_meV_per_atom": 102, "magnetic_order": "none"}, "notes_on_the_results": {"notes": ["Within 1.5 eV of the Fermi level the density of states, per eV and atom and averaged over about 0.1 eV, is highest (1.49) at +1.25 eV. Within 1.5 eV of the Fermi level it is lowest (0.20) at −1.20 eV."]}, "run_times": {"this_property": ["Our DFT code, r²SCAN single point with density of states, 2 runs (10 atoms, 225 k-points, 1,377-point k-mesh for the density of states): 28 to 32 s each on 16 vCPUs (Intel Xeon).", "Of these, the runs added for the analysis of the shells (methods run: r²SCAN) used 7.5 vCPU-minutes.", "Of these, the runs added for the analysis of the Fermi level (methods run: r²SCAN) used 8.5 vCPU-minutes.", "A calculation may also rest on runs that weren't added for it."]}}